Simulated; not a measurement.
{"formula": "CaMgSi2O6", "space_group": "C2/c", "property": "the electronic and static permittivities, Born charges and optical vibrations at Γ", "method": {"name": "the dielectric response, starting from the crystal as relaxed in PBE+D3", "program": "our DFT code", "run_in": "PBE+D3", "as_run": ["Our DFT code calculated the response to a field and the vibrations at Γ by perturbation theory in PBE+D3, for the relaxed crystal."], "by_quantity": ["birefringence: PBE+D3, of the electrons alone, at long wavelengths; in size", "refractive index: PBE+D3, of the electrons alone, at long wavelengths"], "in_general": "Perturbation theory gives the electronic permittivity and, except in most magnets, the Born charges. Where it can't take the ground state's functional, another stands in. Harmonic vibrations give the ions' part. Against measurements, r²SCAN's electronic permittivity was typically 5% off (HSE06's 2%), at worst 31% high or 66% low, and the top frequency 3%. Across 120 crystals, r²SCAN's static permittivity was typically 4% off below 20, and 21% above. Our DFT code gives the electrons' response and force constants. A repeat uses VASP. Our own scripts take slopes where runs give only forces or Berry phases, impose symmetry and sum rules, find the modes, and apply Gonze and Lee's formulas."}, "notes": ["Our DFT code calculated the response to a field and the vibrations at Γ by perturbation theory in PBE+D3, for the relaxed crystal."], "values": {"electronic_permittivity": 3.02, "static_permittivity": 8.5, "refractive_index": 1.739, "birefringence": 0.042, "lowest_optical_vibration_at_Γ_in_cm⁻¹": 113, "highest_vibration_at_Γ_without_the_longitudinal_shift_in_cm⁻¹": 1042, "highest_vibration_at_Γ_with_the_longitudinal_shift_in_cm⁻¹": 1105}, "structure": {"cell": {"a": 9.784, "b": 8.915, "c": 5.271, "beta": 105.84}, "sites": [["Ca", "4e", 0, 0.1983, 0.25], ["Mg", "4e", 0, 0.5914, 0.25], ["Si", "8f", 0.2137, 0.0942, 0.7696], ["O", "8f", 0.1151, 0.4115, 0.1424], ["O", "8f", 0.1381, 0.2515, 0.677], ["O", "8f", 0.1485, 0.0194, 0.0052]], "relaxed_in": "PBE+D3", "starting_structure": "a measured one from the Crystallography Open Database"}, "notes_on_the_results": {"notes": ["Electronic permittivity ε∞, with the ions held: 3.00 along b, and from 2.96 to 3.11 in the plane of a and c, with a mean of 3.02. Well below the gap and above the vibrations, the mean gives a refractive index of 1.739, and the birefringence is 0.042.", "Born charges in e, as means over directions: Ca +2.46, Mg +2.16, Si +3.15, O1 −1.79 (principal values −2.23, −1.62 and −1.53), O2 −1.78 (principal values −2.21, −1.76 and −1.37), O3 −1.89 (principal values −2.82, −1.45 and −1.39).", "Static permittivity, with the ions free and the cell held: 7.77 along b, and from 7.97 to 9.75 in the plane of a and c, with a mean of 8.49. Of the 5.47 that the ions add to the mean, 1.07 comes from the vibration at 135 cm⁻¹ (kinetic energy 58% Ca and 31% O), 0.82 from that at 432 cm⁻¹ (63% O, 21% Si and 17% Mg) and 0.46 from that at 294 cm⁻¹ (43% Mg, 40% O and 12% Si). The polar vibrations' mean frequency, weighted by what each adds and taken over inverse squares, is 235 cm⁻¹.", "Optical vibrations at Γ, without the longitudinal shift, run from 113 to 1042 cm⁻¹, and number 57. The lowest one's kinetic energy is 74% Ca, 13% Si and 11% O, and the highest one's 57% O and 43% Si. With the field that a long polar wave brings, the highest frequency in any direction is 1105 cm⁻¹."]}, "run_times": {"this_calculation": ["Our DFT code, PBE+D3 DFPT Γ-point phonons, permittivity and Born charges with their ground state (20 atoms, 45 k-points, 96-point k-mesh for the field's response in a reduced basis): 2.2 min on 16 vCPUs (AMD EPYC)."]}}